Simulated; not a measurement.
{"step": "AlBrI3* → AlI3* + Br*", "face": "Al₃Sc(111)", "about": "Part of a network of reactions for the thermal atomic layer deposition of Al3Sc on itself. The slab was cut from the crystal at rev-vdW-DF2's lattice (a = 4.094 Å), and is 7.3 Å thick, with its lowest 50% of atoms held and Al and Sc outermost. In rev-vdW-DF2 it had the lowest surface energy of 9 endings of 5 low-index faces that aren't polar, each in its smallest cell, at chemical potentials midway between those of the film's equilibria with its two neighbouring solids. In rev-vdW-DF2's tests of this slab with Cl, CO and an adatom, a finer k-mesh than the energies' moved an energy of adsorption by up to 0.03 eV (2.3%), a wider cell (where the site was the same) by 0.04 eV (2.8%), and more held layers by 0.11 eV (7.6%), where the percentages are of those energies' mean size.", "method": "Plane-wave PAW DFT in our DFT code. rev-vdW-DF2 made the structures and vibrations, from starts that learned potentials proposed, and r²SCAN+rVV10, optB88-vdW and RPBE are single points on those structures. optB88-vdW is close kin to rev-vdW-DF2, so their agreement shows little, and RPBE has no dispersion, so it binds large fragments too weakly. A star marks what is adsorbed. Each fragment is alone in its cell on a clean face, where a film that grows is crowded and rough. Energies are electronic, with no zero-point energy unless they say so. The slab is Al48Sc16, with its lowest 32 atoms held, in a cell of 1.16 nm² by 27.5 Å, with a dipole correction. Its k-mesh is 2×2 shifted for structures and 3×3 shifted for energies, which are extrapolated from a Gaussian smearing of 0.2 eV. Each energy had a search for lower electronic states. rev-vdW-DF2's also tested for a magnet, and the other methods have spin only where it found one. Wavenumbers are with the slab held still, so by the reduced mass the stretch of a bond to one of its atoms is too low, by up to about half where that atom is much the lighter. Reactants and products are each at their lowest found, and apart, from runs that aren't among those timed here. For a metal complex that any cycle doses, a whole silane, H2, O2, O3 and N2O, that is only among the forms in which it lands from the gas. Atoms count as bonded within 1.22 times the sum of their covalent radii plus 0.1 Å, and hollows of different stacking aren't told apart.", "search": "The learned potential PET-MAD began 18 scans and 40 guesses with the bonds half made, and refined the lowest, which it also tried at 24 other places. Another learned potential climbed from 32 copies of the lowest tops. DFT tried 3 of the lowest paths, and a lower one may exist. Moves between sites and conformers are taken to be faster than the step. One calculator jumped between all these structures, which is the likely cause of any warning on its trajectory's energy.", "known_errors": ["Against 15 barriers of small molecules on Ru, Rh, Ir and NiAl, derived from measurements (three are those of functionals that match molecular beams, one of them RPBE), the mean absolute error was 0.41 eV (46% of the mean size) in rev-vdW-DF2, 0.50 (55%) in r²SCAN+rVV10, 0.35 (39%) in optB88-vdW and 0.16 (18%) in RPBE. On average rev-vdW-DF2 put the 7 from the gas 0.56 eV (77%) too low, the 5 splittings on the surface 0.29 eV (31%) too low and the 3 recombinations 0.28 eV (22%) too high. In rev-vdW-DF2, 29 differences between them of over 0.2 eV (0.87 on average) were 58% off, and 86% had the right sign. So rev-vdW-DF2 missed our pass mark (0.2 eV and 25%, with differences under 50% off and 85% right in sign). RPBE met it. Trends between faces are barely tested. No measured case had a halogen, a precursor or a large ligand, or was on Mo or a silicide.", "In all 26 whole reactions that were checked against tabulated enthalpies (of metal halides, carbonyls and RuO₄), all four methods put the way from the gaseous precursor to the film too far uphill, by a mean 1.6 to 1.9 eV a molecule (47% to 57% of the mean size). Their spread doesn't show this error, and how it's shared among the steps is unknown.", "A random 162 steps were searched again on PET-MAD alone, about three times as hard and from another seed. In rev-vdW-DF2 its top was over 0.1 eV lower (about 14% of a typical barrier) in 24, and that much higher in 11. Only 10 of the lower ones were converged saddles that lead to the products, and those were at most 0.5 eV lower.", "As a test of the program alone, VASP made r²SCAN+rVV10 single points on the same structures for 1099 steps of smaller fragments without spin. Its barriers differed from our DFT code's by a mean 0.004 eV (0.6% of their mean size), and by at most 0.03."], "outcome": "The top is a saddle that was converged on DFT's forces, with a negative curvature along its mode. DFT relaxations from its two sides gave the structures before and after it. Those could stop at 0.05 eV/Å, so either may be a shelf and no true minimum.", "top_above_the_reactants_eV": {"r²SCAN+rVV10": 0.97, "optB88-vdW": 0.89, "RPBE": 0.83}, "reaction_energy_eV": {"rev-vdW-DF2": -0.89, "r²SCAN+rVV10": -0.88, "optB88-vdW": -0.81, "RPBE": -0.68, "range": "0.21 eV, 26% of their mean size (0.08 eV without RPBE)", "signs": "agree"}, "rates": {"about": "By transition-state theory, at kT/h over the highest in free energy of the top and the two sides, with no tunnelling, diffusion or count of equivalent paths. Where two fragments meet, a constant is per site, and is to be multiplied by both coverages. The adsorbate's atoms vibrate harmonically on a rigid slab, with imaginary modes and those under 50 cm⁻¹ raised to that, which understates the entropy of what is loosely bound.", "°C": [200, 300, 400], "forward": {"rev-vdW-DF2_zero_point_change_to_the_top_eV": -0.02, "rev-vdW-DF2_prefactor_over_the_top_at_300_°C_per_s": "5.5e+12", "log10_rate_constant_per_s": {"rev-vdW-DF2": [3.7, 5.3, 6.4], "r²SCAN+rVV10": [2.6, 4.4, 5.6], "optB88-vdW": [3.4, 5.1, 6.2], "RPBE": [4.0, 5.6, 6.7], "range": [1.4, 1.2, 1.1], "range_without_RPBE": [1.1, 0.9, 0.8]}}, "backward": {"rev-vdW-DF2_zero_point_change_to_the_top_eV": 0.0, "rev-vdW-DF2_prefactor_over_the_top_at_300_°C_per_s": "2.3e+12", "log10_rate_constant_per_s": {"rev-vdW-DF2": [-6.3, -3.1, -0.8], "r²SCAN+rVV10": [-7.3, -3.9, -1.5], "optB88-vdW": [-5.7, -2.6, -0.3], "RPBE": [-3.7, -0.9, 1.1], "range": [3.6, 3.0, 2.6], "range_without_RPBE": [1.6, 1.3, 1.2]}}}, "in_rev-vdW-DF2": {"apart": {"AlBrI3*": "I to 1 Sc (×3)", "AlI3*": "Al to 2 Al and 1 Sc; I to 1 Sc (×3)", "Br*": "Br to 2 Al and 1 Sc"}, "along_the_path": {"before": {"eV_against_the_top_on_the_structures_mesh": -0.74, "parting_Al1–Br2_Å": 2.38, "bonded": "Br to 1 Sc; I to 1 Sc (×2)"}, "top": {"eV_against_the_top_on_the_structures_mesh": 0.0, "parting_Al1–Br2_Å": 4.14, "bonded": "Br to 2 Al and 1 Sc; I to 1 Sc (×2)"}, "after": {"eV_against_the_top_on_the_structures_mesh": -1.59, "parting_Al1–Br2_Å": 5.78, "bonded": "Al to 2 Al and 1 Sc; Br to 2 Al and 1 Sc; I to 1 Sc (×3)"}}, "at_the_top": {"bonds_to_the_slab_Å": {"Br2–Sc(s)": [2.69], "Br2–Al(s)": [2.78, 2.9], "I3–Sc(s)": [3.15], "I4–Sc(s)": [3.16]}, "own_bonds_Å": {"Al1–I3": 2.55, "Al1–I4": 2.56, "Al1–I5": 2.48}, "bader_charge_e": -0.9, "bader_charges_e": {"Al1": 1.88, "Br2": -0.74, "I3": -0.69, "I4": -0.69, "I5": -0.66}, "work_function_eV": {"clean": 4.43, "with_it": 4.26}, "d_band_centre_of_the_bonded_atoms_when_clean_eV": 1.95, "largest_move_of_a_slab_atom_Å": 0.18, "wavenumbers_cm-1": "12i 13 23 24 33 34 36 55 62 73 76 108 131 353 376", "structure_Å": "Al1 0.00 0.00 3.94; Br2 -0.07 3.69 2.06; I3 -2.35 0.24 2.96; I4 2.34 0.33 2.97; I5 0.01 -0.43 6.38; Sc(s) 0.02 5.31 -0.08; Al(s) -1.54 2.79 -0.12; Al(s) 1.59 2.81 -0.16; Sc(s) -2.87 0.29 -0.14; Sc(s) 2.90 0.29 -0.14"}}, "run_times": ["a search for a fragment's poses with the learned potential PET-MAD (69 atoms): 701 s on 16 vCPUs (AMD EPYC).", "a search for a step's saddles with the learned potential PET-MAD (69 atoms): 1,917 s on 16 vCPUs (AMD EPYC).", "rev-vdW-DF2 search for a saddle and its ends in our DFT code, with the learned potential PET-MAD choosing the steps, 2 runs (69 atoms): 419 to 1,947 s each on 16 vCPUs (AMD EPYC).", "rev-vdW-DF2 relaxation of a slab in our DFT code (64 atoms): 17 s on 16 vCPUs (AMD EPYC).", "rev-vdW-DF2 single point on a slab in our DFT code, with a search for lower electronic states, 3 runs (64 to 69 atoms): 16 to 152 s each on 16 vCPUs (AMD EPYC).", "r²SCAN+rVV10 single point on a slab in our DFT code, with a search for lower electronic states, 2 runs (64 to 69 atoms): 66 to 87 s each on 16 vCPUs (AMD EPYC).", "optB88-vdW single point on a slab in our DFT code, with a search for lower electronic states, 2 runs (64 to 69 atoms): 23 to 28 s each on 16 vCPUs (AMD EPYC).", "RPBE single point on a slab in our DFT code, with a search for lower electronic states, 2 runs (64 to 69 atoms): 19 to 28 s each on 16 vCPUs (AMD EPYC).", "searches for saddles and their ends with a learned potential, and not DFT (69 atoms): 16 s on one shared H100.", "rev-vdW-DF2 relaxation of a held top in our DFT code, with the learned potential PET-MAD choosing the steps (69 atoms): 36 s on 16 vCPUs (AMD EPYC).", "rev-vdW-DF2 force constants of an adsorbate by finite differences in our DFT code (69 atoms): 318 s on 16 vCPUs (AMD EPYC)."]}